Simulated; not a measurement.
{"formula": "In7AlAs8", "space_group": "F-43m", "property": "point defect", "of": {"defect": "As vacancy", "site": ["As", "16e", 0.875, 0.875, 0.875]}, "method": {"name": "DD-RSH-CAM supercell at one k-point, with the atoms held where r²SCAN+rVV10 left them after a search in PBEsol, and corrected for its size", "program": "VASP 6.6.1, with our DFT code for the band gap and the permittivities, and pydefect 0.10.1 for the correction", "known_error": "Seven anion vacancies' levels were 0.2 eV from measured ones on average."}, "notes": ["Those differ slightly, which adds to the error of any difference between the runs, and can by itself fail a check.", "A shallow level's depth isn't the hybrid's own, since the model takes its mass and permittivity from the study in r²SCAN."], "caution": "Some of these results are doubtful; see the notes after them.", "values": {"host_band_gap_eV": 0.78, "stable_charges": [1, 0], "further_charges_may_be_stable": true, "transition_levels": [{"charges": "+1/0", "above_valence_band_eV": 0.78, "below_conduction_band_eV": 0.0, "kind": "shallow donor"}]}, "structure": {"cell": {"a": 12.055}, "sites": [["In", "4a", 0, 0, 0], ["In", "24g", 0.0007, 0.25, 0.25], ["Al", "4b", 0.5, 0.5, 0.5], ["As", "16e", 0.3804, 0.3804, 0.3804], ["As", "16e", 0.875, 0.875, 0.875]], "relaxed_in": "r²SCAN+rVV10", "starting_structure": "an ordered model of a disordered alloy, made by putting other elements into a structure from the Materials Project or the Crystallography Open Database and relaxing it with the learned potential PET-OMat"}, "ground_state": {"method": "r²SCAN+rVV10", "program": "our DFT code", "energy_above_hull_meV_per_atom": 8, "magnetic_order": "none"}, "notes_on_the_results": {"notes": ["Charges from +3 to +1 were calculated, in a supercell of 64 atoms whose images lie 12.1 Å apart. There, at one mean-value k-point, away from Γ, VASP relaxed eight defect structures with PBEsol, and then, with r²SCAN+rVV10, the best at each charge that the defect held. A relaxation stops, often at its first step in the second functional, once it is predicted to gain under 4 meV more in the first or 8 meV in the second, and that gain is counted. One that runs out of steps may have up to 50 meV left. The size correction (after Kumagai and Oba) uses a static permittivity of 13.7, from our DFT code's perturbation theory with r²SCAN. That functional gives this crystal a direct gap of only 0.43 eV, so the permittivity is a rough one, from a coarse k-mesh that avoids the points of high symmetry. Of two sites it is on the one that is lowest at a charge of +3, by 0.43 eV in PBEsol. Its other charges were started only there, and on another site its levels may differ.", "VASP then ran DD-RSH-CAM on two of the defect's structures and on the perfect cell, with the atoms held. Those are the states that were stable in r²SCAN or might become so, and the hybrid hasn't tested any other charge. The valence-band top is the perfect cell's highest level, moved by r²SCAN's step from its k-point to the true top, and the gap of 0.8 eV is DD-RSH-CAM's by our DFT code. DD-RSH-CAM's share of exact exchange falls from 100% at short range to 8% at long range, which is the inverse of the crystal's electronic permittivity, and is half way between at 0.4 Å.", "As the Fermi level rises through the gap, the defect's charge goes from +1 to 0. (+1/0) is shallow: no supercell had that charge, and a hydrogen-like model with a calculated band mass of 0.059 free-electron masses binds it by under 0.01 eV. No negative state was found to be stable in the gap.", "Counting from the valence-band top, the study from r²SCAN+rVV10's energies, in HSE06's gap of 0.7 eV, has (+1/0) shallow, under 0.01 eV from the conduction-band bottom by a hydrogen-like model.", "At a charge of +1, its 4 nearest In (at first 2.61 Å away) move by up to 0.4 Å outwards and 0.6 Å inwards.", "No run was made at a charge of 0, so a deeper state there isn't ruled out. No run was made at a negative charge, since the search stops where PBEsol shows no level of the defect's own for more electrons, so such a state isn't ruled out.", "With so narrow a gap in r²SCAN the bands are far from parabolic, so the band mass is rough, and so is a shallow level's depth.", "The remaining notes are on the crystal's structure and ground state.", "In r²SCAN+rVV10, a gap as narrow as this crystal's is often half the real one, or less."]}, "run_times": {"this_property": ["Our DFT code, r²SCAN DFPT permittivity and Born charges with their ground state (16 atoms, 5×5×5 k-mesh, 5×5×5 k-mesh for the density and further k-points of its own for the field's response): 87 s on 16 vCPUs (AMD EPYC).", "Our DFT code, RPA@r²SCAN dielectric matrix at one q-point with its ground state (16 atoms, 1 k-point, 1,827 empty bands, 150 eV screening cutoff): 40 s on 16 vCPUs (AMD EPYC).", "Our DFT code, DD-RSH-CAM single point (16 atoms, 4×4×4 k-mesh): 1.8 min on 16 vCPUs (AMD EPYC).", "Our DFT code, r²SCAN single point, 2 runs (16 atoms): 6 s (3×3×3 k-mesh) and 12 s (5×5×5 k-mesh) on 4 vCPUs (AMD EPYC).", "Our DFT code, r²SCAN single point with band energies (16 atoms, 4×4×4 k-mesh, bands at 32 k-points): 15 s on 16 vCPUs (AMD EPYC).", "Our DFT code, r²SCAN single point with band energies, 2 runs (16 atoms, 4×4×4 k-mesh): 10 s (bands at 2 k-points) and 15 s (bands at 4 k-points) on 4 vCPUs (AMD EPYC).", "Our DFT code, HSE06 single point (16 atoms, 4×4×4 k-mesh): 91 s on 16 vCPUs (AMD EPYC).", "Our DFT code, r²SCAN DFPT permittivity and Born charges with their ground state (16 atoms, 3×3×3 k-mesh): 1.9 min on 16 vCPUs (AMD EPYC).", "Our DFT code, r²SCAN DFPT Γ-point phonons with their ground state (16 atoms, 3×3×3 k-mesh): 11 min on 16 vCPUs (AMD EPYC).", "pydefect, finite-size charge corrections, 13 runs: 2 to 4 s each on 4 vCPUs, summing to 35 s.", "Its runs, timed or not, include those on the perfect crystal, and the semilocal search for the defect's structures."]}}